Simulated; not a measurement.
{"formula": "Rb3YNp2S6", "space_group": "C2/m", "property": "electric field gradients and quadrupole couplings", "method": {"name": "r²SCAN+rVV10", "program": "dft", "known_error": "In our tests on 74 crystals, none a known magnet or with a U, 83 quadrupole couplings lay typically 10% from the measured ones, but small ones can be far off, and in four salts with nearly degenerate d orbitals Fe's Mössbauer splittings were mostly 1.6 to 3 times too large."}, "notes": ["The gradients are for atoms at rest. Vzz is the tensor's principal value of largest size. A coupling is the size of eQVzz/h, for the isotope's tabulated quadrupole moment Q (Stone, IAEA, INDC(NDS)-0833, 2021). A site's number counts its element's sites in the structure's order.", "Spin–orbit coupling is left out, which can move the gradients at and beside Np. In our tests it moved some heavy elements' by next to nothing, and Bi's in Bi₂Se₃ by over half.", "The gradients are those of the magnetic state, whose order, uneven filling of the orbitals or slight distortion can give a site a gradient or an asymmetry that the structure's symmetry forbids. Where it makes a site's atoms differ, the largest is given. An NQR line leaves out the hyperfine field of that order, which would split it.", "The remaining notes are on the crystal's structure and ground state.", "A partly filled 5f shell has several states in r²SCAN, and a calculation can end in one that is up to 0.1 eV per atom above the lowest, with another gap and another ranking of the magnetic orders.", "The ground state's moments on neptunium are the spins alone, without the orbital moments that spin–orbit coupling brings. The real moments on neptunium, and their order, may be quite different, or they may vanish.", "r²SCAN puts the filled 5f levels of neptunium too high and the empty ones too low, so the real gap may be much wider than r²SCAN's.", "The ground state's two gaps alone don't show whether spin–orbit coupling has inverted the bands.", "With spin–orbit coupling a gap in r²SCAN+rVV10 is usually too narrow, unless the bands are inverted, so it needn't be nearer the real one than the gap without.", "r²SCAN+rVV10 can choose the wrong magnetic order, or give one to a crystal that really has none."], "caution": "Some of these results are doubtful; see the notes after them.", "values": {"sites": {"Rb1": {"Vzz_1e21_V_per_m2": -6.14, "asymmetry": 0.01, "Vzz_axis": "at 44° to its shortest bond (to S)", "isotope": "87Rb", "quadrupole_coupling_size_MHz": 19.8, "highest_NQR_line_MHz": 9.91}, "Rb2": {"Vzz_1e21_V_per_m2": -6.1, "asymmetry": 0.0, "Vzz_axis": "at 43° to its shortest bond (to S)", "isotope": "87Rb", "quadrupole_coupling_size_MHz": 19.7, "highest_NQR_line_MHz": 9.84}, "Y": {"Vzz_1e21_V_per_m2": 2.06, "asymmetry": 0.02}, "Np": {"Vzz_1e21_V_per_m2": null}, "S1": {"Vzz_1e21_V_per_m2": 0.66, "asymmetry": 0.92, "isotope": "33S", "quadrupole_coupling_size_MHz": 1.11, "highest_NQR_line_MHz": 0.63}, "S2": {"Vzz_1e21_V_per_m2": 0.66, "asymmetry": 0.91, "isotope": "33S", "quadrupole_coupling_size_MHz": 1.11, "highest_NQR_line_MHz": 0.628}}}, "structure": {"cell": {"a": 7.157, "b": 12.395, "c": 7.961, "beta": 107.44}, "sites": [["Rb", "2a", 0, 0, 0], ["Rb", "4g", 0, 0.3326, 0], ["Y", "2d", 0, 0.5, 0.5], ["Np", "4h", 0, 0.1666, 0.5], ["S", "4i", 0.2384, 0, 0.6959], ["S", "8j", 0.2287, 0.3366, 0.6956]], "relaxed_in": "r²SCAN+rVV10", "starting_structure": "a calculated one from the Alexandria database"}, "ground_state": {"method": "r²SCAN+rVV10", "program": "dft", "energy_above_hull_meV_per_atom": 0, "magnetic_order": "ferromagnetic", "kind_of_order_is_decided_in_this_method": false}, "notes_on_the_results": {"notes": ["In 10²¹ V/m², Vzz comes out as +18.5 (asymmetry 0.00) at Np. That isn't given as a value, since the f shell may be partly filled, and this calculation can't be relied on for which of its orbitals are filled.", "Where the asymmetry is near 1, Vzz's sign and axis say little.", "The remaining notes are on the crystal's structure and ground state.", "The magnetic order is undecided, since the lowest states are too close to rank with confidence.", "The gap depends on the order: in r²SCAN+rVV10 and on the same k-points, another state, with opposed spins and no net moment, has a gap that is 0.14 eV wider."]}, "run_times": {"this_property": ["r²SCAN+rVV10 single point with electric field gradients (12 atoms, 162 k-points, spin-polarised): 29 s on 16 vCPUs (AMD EPYC)."]}}